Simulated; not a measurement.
{"formula": "Rb2MnTe2", "space_group": "Ibam", "property": "surface energy and band edges", "of": {"face": "(1 1 0)", "termination": "Rb, with Te at 1.18 Å beneath it as cut"}, "method": {"name": "r²SCAN+rVV10 on a slab, with HSE06 for the band edges that are marked so", "program": "dft", "known_error": "Magnets with a gap are untested, and on ten faces of other crystals ionisation energies were on average 0.8 eV too low in r²SCAN and 0.4 eV off in HSE06, and up to 1.7 and 1.1 too low."}, "notes": ["The slab was started in the crystal's magnetic order, and no other was tried at the face.", "The band edges are the crystal's own, and leave out the face's states in the gap.", "The moments are sizes, for each element's outermost atoms, however deep those lie. Each is within a sphere whose radius is about 0.4 of its atom's shortest bond, so a change in that bond at the face changes the value by that alone.", "The cut breaks 10.5 Rb–Te (3.67 to 3.71 Å) bonds per nm², for the two new faces together.", "The slab's atoms weren't shaken in DFT, so any distortion that orders the orbitals at the face may have been missed. In our tests with a U on six faces whose ions have a choice of orbitals, shaking lowered two surface energies, by 12 and 23%.", "The slab is bare and stoichiometric. A learned potential (PET-OMat) chose its cut and starting positions, from which r²SCAN+rVV10 relaxed it, with its middle held. A reconstruction may have been missed.", "The remaining notes are on the crystal's structure and ground state.", "Without a U, the gap in r²SCAN+rVV10 of a compound with moments on an open d shell can be several times too narrow.", "With spin–orbit coupling a gap in r²SCAN+rVV10 is usually too narrow, so it needn't be nearer the real one than the gap without.", "r²SCAN+rVV10 can choose the wrong magnetic order, or give one to a crystal that really has none."], "caution": "Some of these results are doubtful; see the notes after them.", "values": {"surface_energy_J_per_m2": 0.26, "ionisation_energy_eV": 3.13, "electron_affinity_eV": 0.49, "ionisation_energy_hse06_eV": 3.53, "electron_affinity_hse06_eV": 0.37, "gap_at_face_eV": 2.41, "empty_surface_states_below_conduction_bottom_eV": 0.24, "tensile_surface_stress_averaged_over_directions_N_per_m": 0.1, "outer_atoms_move_out_from_slab_middle_A": {"Rb": -0.17}, "moment_within_spheres_of_topmost_atoms_μB": {"Mn": 4.3}, "their_moment_within_spheres_in_the_crystal_μB": {"Mn": 4.31}}, "structure": {"cell": {"a": 7.63, "b": 14.612, "c": 6.951}, "sites": [["Rb", "8j", 0.173, 0.3558, 0], ["Mn", "4a", 0, 0, 0.25], ["Te", "8j", 0.1921, 0.105, 0]], "relaxed_in": "r²SCAN+rVV10", "starting_structure": "a measured one from the Crystallography Open Database", "slab": {"atoms": 30, "thickness_A": 20.3, "surface_cell": {"a": 6.95, "b": 8.94, "gamma": 67.1}}}, "ground_state": {"method": "r²SCAN+rVV10", "program": "dft", "energy_above_hull_meV_per_atom": 0, "magnetic_order": "antiferromagnetic"}, "notes_on_the_results": {"notes": ["The lowest of the face's empty states lies only 0.72 eV under the vacuum level, and so may reach well outside the face.", "The values leave out spin–orbit coupling, which takes the crystal's gap from 2.65 to 2.49 eV, and can move both band edges."]}, "run_times": {"this_property": ["The learned potential PET-OMat, first guess at the structure, which DFT may not use (10 atoms): 12 s on 4 vCPUs (AMD EPYC).", "The learned potential PET-OMat, screening and relaxations of candidate slabs, 3 runs (at most 96 atoms): from 45 s (1 face) to 2.8 min (13 faces) on 16 vCPUs, summing to 5.7 min.", "r²SCAN+rVV10 relaxation in a fixed cell, 6 runs (9 k-points, spin-polarised, cell with vacuum): from 23 s (20 atoms, 4 steps) to 2.1 min (50 atoms, 4 steps) on 16 vCPUs (AMD EPYC), summing to 5.5 min.", "r²SCAN+rVV10 single point, 7 runs (spin-polarised, cell with vacuum): from 15 s (20 atoms, 9 k-points) to 71 s (50 atoms, 9 k-points) on 16 vCPUs (AMD EPYC), summing to 4.1 min.", "r²SCAN+rVV10 single point, 5 runs (spin-polarised): from 23 s (10 atoms, 36 k-points) to 33 s (10 atoms, 54 k-points) on 4 vCPUs (AMD EPYC), summing to 2.5 min.", "r²SCAN+rVV10 single point with band energies, 3 runs (9 k-points, spin-polarised, cell with vacuum): from 56 s (30 atoms, bands at 16 k-points) to 4.2 min (50 atoms, bands at 15 k-points) on 16 vCPUs (AMD EPYC), summing to 6.4 min.", "r²SCAN+rVV10 single point with band energies (10 atoms, 16 k-points, bands at 1 k-point, spin-polarised): 20 s on 4 vCPUs (AMD EPYC).", "HSE06 single point with band energies (10 atoms, 16 k-points, bands at 2 k-points, spin-polarised): 34 s on 16 vCPUs (AMD EPYC).", "HSE06 single point, 3 runs (spin-polarised, cell with vacuum): from 66 s (20 atoms, 4 k-points) to 88 s (30 atoms, 2 k-points) on 16 vCPUs (AMD EPYC), summing to 3.9 min.", "Together these used 7.2 vCPU-hours.", "These runs were for 3 cuts of its faces together."]}}